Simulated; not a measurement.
{"formula": "Pb5Zr4TiO15", "space_group": "Cm", "property": "band gap", "method": {"name": "HSE06, without phonons or spin–orbit coupling, but for the values that name the coupling", "program": "dft", "known_error": "In our tests on 25 oxides of early transition metals to which it gave 2 to 4 eV, HSE06 missed the measured gap, mostly an edge of absorption, by 0.4 eV on average, and was usually too wide."}, "notes": ["Whether the gap is direct is left open, since the calculated cell is nearly 5 copies of a smaller one, whose bands it folds together.", "The change that spin–orbit coupling makes to the gap is from HSE06 made self-consistent with it."], "structure": {"cell": {"a": 5.959, "b": 5.865, "c": 20.567, "beta": 90.74}, "sites": [["Pb", "2a", 0, 0, 0], ["Pb", "2a", 0.0004, 0, 0.204], ["Pb", "2a", -0.0019, 0, 0.7963], ["Pb", "2a", -0.0017, 0, 0.408], ["Pb", "2a", 0.9945, 0, 0.5936], ["Zr", "2a", 0.4425, 0, 0.704], ["Zr", "2a", 0.4457, 0, 0.315], ["Zr", "2a", 0.4443, 0, 0.9077], ["Zr", "2a", 0.4455, 0, 0.1115], ["Ti", "2a", 0.468, 0, 0.5099], ["O", "2a", 0.3956, 0, 0.6049], ["O", "2a", 0.4003, 0, 0.0126], ["O", "2a", 0.4, 0, 0.421], ["O", "2a", 0.3993, 0, 0.8088], ["O", "2a", 0.402, 0, 0.2165], ["O", "4b", 0.1554, 0.2525, 0.5147], ["O", "4b", 0.1613, 0.2368, 0.7122], ["O", "4b", 0.1637, 0.2364, 0.1196], ["O", "4b", 0.1655, 0.2375, 0.3231], ["O", "4b", 0.1624, 0.2363, 0.9157]], "relaxed_in": "r²SCAN", "starting_structure": "a calculated one from the Materials Project"}, "values": {"band_gap_eV": 3.99, "gap_type": null, "least_direct_gap_eV": null, "band_gap_with_spin_orbit_eV": 3.75}, "ground_state": {"method": "r²SCAN", "program": "dft", "energy_above_hull_meV_per_atom": 34, "band_gap_eV": 3.32, "band_gap_with_spin_orbit_eV": 3.12, "magnetic_order": "none"}, "run_times": {"this_property": ["HSE06 single point with band energies, 2 runs (25 atoms): 43 s (15 k-points, bands at 3 k-points) and 48 s (25 k-points, bands at 4 k-points) on 16 vCPUs (AMD EPYC).", "HSE06+SOC single point with band energies (25 atoms, 15 k-points, bands at 3 k-points): 6.1 min on 32 vCPUs (AMD EPYC).", "Together these used 3.6 vCPU-hours."]}}